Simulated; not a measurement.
{"formula": "Tl2O", "space_group": "R-3m", "property": "electronic permittivity and Born charges", "method": {"name": "HSE06 perturbation theory, with the ions held, on the structure from r²SCAN+rVV10", "program": "dft", "known_error": "In our tests of HSE06 on 19 crystals without moments, the electronic permittivity was typically 2% from the measured one, and at worst 35% too low."}, "notes": ["Those differ slightly, which adds to the error of any difference between the runs, and can by itself fail a check.", "The structure's stability wasn't tested in HSE06.", "The values leave out spin–orbit coupling.", "The remaining notes are on the crystal's structure and ground state.", "With spin–orbit coupling a gap in r²SCAN+rVV10 is usually too narrow, so it needn't be nearer the real one than the gap without."], "caution": "Some of these results are doubtful; see the notes after them.", "structure": {"cell": {"a": 3.502, "c": 38.315}, "sites": [["Tl", "6c", 0, 0, 0.1225], ["Tl", "6c", 0, 0, 0.2897], ["O", "6c", 0, 0, 0.4165]], "relaxed_in": "r²SCAN+rVV10", "starting_structure": "a measured one from the Crystallography Open Database"}, "values": {"electronic_permittivity": null, "refractive_index": null, "principal_refractive_indices": null, "birefringence": null, "reflectance_below_the_gap": null, "electronic_polarisability_Å3_per_formula_unit": null, "electronic_permittivity_tensor": null, "born_charges_e": null}, "ground_state": {"method": "r²SCAN+rVV10", "program": "dft", "energy_above_hull_meV_per_atom": 0, "magnetic_order": "none"}, "notes_on_the_results": {"notes": ["The field's first k-mesh was too coarse, so HSE06's response is from a finer one.", "The numbers that follow are only as calculated, and are too unsure to count as results. The response to a field didn't converge with the k-points of our usual mesh, nor with those of a finer one.", "Electronic permittivity ε∞, with the ions held: 11.51 in the plane of a and b and 9.80 along c, with a mean of 10.94. Well below the gap and above the vibrations, the mean gives a refractive index of 3.307, and the birefringence is 0.262, with the lower index for a field along c.", "Born charges in e, as means over directions: Tl1 +1.64 (principal values +1.53, +1.53 and +1.86), Tl2 +1.70 (principal values +1.57, +1.57 and +1.95), O −3.34 (principal values −3.81, −3.10 and −3.10).", "Where the gap without exact exchange is narrow or closed, as it is here, HSE06's electronic permittivity can be far off.", "The remaining notes are on the crystal's structure and ground state.", "At its size, the gap in r²SCAN+rVV10 is typically 20 to 40% too narrow, by our tests, and can be under half the real one."]}, "run_times": {"this_property": ["HSE06 single point (6 atoms, 100 k-points): 9 s on 16 vCPUs (AMD EPYC).", "HSE06 DFPT permittivity and Born charges with their ground state (6 atoms, 100 k-points): 13 min on 16 vCPUs (AMD EPYC).", "HSE06 DFPT permittivity and Born charges with their ground state (6 atoms, 256 k-points): 26 min on 32 vCPUs (AMD EPYC).", "r²SCAN DFPT permittivity and Born charges with their ground state (6 atoms, 100 k-points): 1.7 min on 4 vCPUs (AMD EPYC).", "r²SCAN DFPT permittivity and Born charges with their ground state (6 atoms, 256 k-points): 70 s on 16 vCPUs (AMD EPYC).", "r²SCAN DFPT permittivity and Born charges with their ground state (6 atoms, 196 k-points, 1,323-point k-mesh for the density and further k-points of its own for the field's response): 42 s on 16 vCPUs (AMD EPYC).", "Together these used 18 vCPU-hours."]}}